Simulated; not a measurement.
{"formula": "Y5BiSe5", "space_group": "C2/m", "property": "optical response and colour of a metal", "method": {"name": "r²SCAN+rVV10", "program": "dft", "known_error": "In our tests on 21 metals, its reflectance near 633 nm missed the measured one by 4 percentage points in the median, but by 19 to 28 in copper, TiN and AuAl₂, and in an earlier test by 38 in VN."}, "notes": ["The spectrum is that of independent particles, without local fields or spin–orbit coupling. The free electrons' damping isn't calculated, but taken as 0.1 eV. The transitions between bands are smeared by 0.1 eV, and their lifetimes, which would smooth peaks and dips, are left out.", "A reflectance is a flat surface's at normal incidence, and the colour is that of its mirror reflection in daylight. They and ε are means over polarisations. The film is free-standing and has that mean ε, and the sunlight is AM1.5G. The sphere is far smaller than the wavelength, and a value for a range is a mean over photon energy.", "The lowest plasmon is taken as the first energy at which ε₁ rises through zero with an ε₂ under 2, or under 5 if that zero is sharp. The strongest peak of energy loss can lie far higher."], "structure": {"cell": {"a": 12.967, "b": 5.857, "c": 8.262, "beta": 108.21}, "sites": [["Y", "2a", 0, 0, 0], ["Y", "4i", 0.3302, 0, 0.6531], ["Y", "4i", 0.3326, 0, 0.181], ["Bi", "2b", 0, 0.5, 0], ["Se", "2d", 0, 0.5, 0.5], ["Se", "4i", 0.1627, 0, 0.3352], ["Se", "4i", 0.1711, 0, 0.8384]], "relaxed_in": "r²SCAN+rVV10", "starting_structure": "a calculated one from the Alexandria database"}, "values": {"unscreened_plasma_energy_of_free_electrons_eV": 3.54, "least_unscreened_plasma_energy_over_polarisations_eV": 3.08, "polarisation_of_plasmon_and_onset": "in the direction in which the crystal conducts best", "lowest_plasmon_eV": 1.44, "interband_onset_eV": null, "width_of_clear_window_above_plasmon_eV": 0.53, "reflectance_percent": {"450 nm": 24, "550 nm": 22, "633 nm": 15, "650 nm": 13}, "permittivity_at_633_nm": {"ε1": 4.8, "ε2": 1.0}, "interband_ε2": {"0.5 eV": 13, "0.75 eV": 6.1, "1 eV": 3.8, "1.25 eV": 2.0, "1.5 eV": 1.1, "2 eV": 0.95, "3 eV": 4.1, "5 eV": 7.2}, "colour_CIELAB": {"L*": 52, "a*": -7, "b*": -6, "C*": 9}, "sunlight_absorbed_by_an_opaque_piece_percent": 65, "daylight_through_a_10_nm_film_percent": 74, "width_of_hyperbolic_range_eV": 0.0, "absorption_of_a_small_sphere_in_water_um2_per_um3": {"400 to 700 nm": 6.7, "700 to 1350 nm": 21}, "mean_interband_ε2_from_800_to_2500_nm": 4.5}, "ground_state": {"method": "r²SCAN+rVV10", "program": "dft", "energy_above_hull_meV_per_atom": 53, "magnetic_order": "none"}, "notes_on_the_results": {"notes": ["The free electrons' plasma energy is 3.54 eV (3.9 along b, 3.6 at 48° from c and 3.1 at 30° from a). The plasmon is given for light polarised in the direction in which the crystal conducts best. With the transitions between bands, the lowest plasmon lies at 1.44 eV, where that polarisation's ε₁ rises through zero and ε₂, with the free electrons' part, is 1.2.", "Up to 8 eV, the mean ε₂ of the transitions between bands has a local peak of 8.4 at 4.6 eV. For light polarised in the direction in which the crystal conducts best, the ε₂ of the transitions between bands is already over 1 at 0.3 eV, the lowest energy that is looked at, so no onset is given. But it falls under 1 higher up. Counting only energies below 5 eV, it stays there longest from 1.11 eV, and that stretch ends at 1.97 eV. It stays under 1 from the plasmon up to 1.97 eV, which is a clear window of 0.53 eV.", "Between 0.5 and 5 eV, a small sphere of it in water absorbs with its most prominent peak at 1.24 eV, where its cross-section for each volume is 58 μm² per μm³ and ε is −3.2 + 1.5i for the polarisation that absorbs most. The sphere's plasmon needs ε₁ near −3.5 and a small ε₂.", "From 6.58 eV to 7.06 eV, ε₁ is negative for one polarisation and positive for another. But to count as hyperbolic it has to be larger in size than ε₂ in both, and no such range is 0.05 eV wide. Within that stretch it comes nearest at 6.82 eV, where ε is −1.3 + 7.5i at 35° from a and 1.4 + 7.9i at 53° from c."]}, "run_times": {"this_property": ["r²SCAN+rVV10 single point with independent-particle optics (11 atoms, 240 k-points, 184 bands, k·p interpolation between the k-points): 71 s on 16 vCPUs (AMD EPYC)."]}}